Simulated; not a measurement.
{"formula": "CeIrIn2", "space_group": "Cmcm", "property": "a calculation that gave no result", "of": {"calculation": "magnetocrystalline anisotropy", "settings": {"functional": "r2SCAN", "self-consistent": false}}, "method": {"name": "magnetocrystalline anisotropy, for the crystal as relaxed in r²SCAN", "program": "dft"}, "notes": ["The remaining notes are on the crystal's structure and ground state.", "r²SCAN leaves the 4f electron of trivalent Ce at the Fermi level, which can make an insulator a metal. A partly filled 4f shell has several states in r²SCAN, and a calculation can end in one that is up to 0.1 eV per atom above the lowest.", "r²SCAN can give a metal moments that are too large, or that the real one lacks, and can choose the wrong order."], "caution": "The crystal's structure or ground state is in some doubt; see the notes after the results.", "structure": {"cell": {"a": 4.443, "b": 10.134, "c": 8.119}, "sites": [["Ce", "4c", 0, 0.0653, 0.25], ["Ir", "4c", 0, 0.7866, 0.25], ["In", "8f", 0, 0.3522, 0.0511]], "relaxed_in": "r²SCAN", "starting_structure": "a calculated one from the Materials Project"}, "ground_state": {"method": "r²SCAN", "program": "dft", "energy_above_hull_meV_per_atom": 2, "magnetic_order": "ferromagnetic", "kind_of_order_is_decided_in_this_method": false}, "notes_on_the_results": {"notes": ["The anisotropy is not settled, since the spins' response to spin–orbit coupling could not be solved.", "The remaining notes are on the crystal's structure and ground state.", "The magnetic order is undecided, since the runs disagree on how the lowest states rank."]}, "run_times": {"this_calculation": ["r²SCAN single point with force-theorem magnetic anisotropy, stopped by an error (8 atoms, 300 k-points, spin-polarised): 56 s on 16 vCPUs (AMD EPYC)."]}}